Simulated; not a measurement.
{"formula": "YNi4Sn2", "space_group": "I4/mcm", "property": "optical response and colour of a metal", "method": {"name": "r²SCAN", "program": "dft", "known_error": "In our tests on 21 metals, its reflectance near 633 nm missed the measured one by 4 percentage points in the median, but by 19 to 28 in copper, TiN and AuAl₂, and in an earlier test by 38 in VN."}, "notes": ["The spectrum is that of independent particles, without local fields or spin–orbit coupling. The free electrons' damping isn't calculated, but taken as 0.1 eV. The transitions between bands are smeared by 0.1 eV, and their lifetimes, which would smooth peaks and dips, are left out.", "A reflectance is a flat surface's at normal incidence, and the colour is that of its mirror reflection in daylight. They and ε are means over polarisations. The film is free-standing and has that mean ε, and the sunlight is AM1.5G. The sphere is far smaller than the wavelength, and a value for a range is a mean over photon energy. The dip is the lowest clear local minimum from 390 to 750 nm, and its place is only rough.", "The lowest plasmon is taken as the first energy at which ε₁ rises through zero with an ε₂ under 2, or under 5 if that zero is sharp. The strongest peak of energy loss can lie far higher. Over 8 eV ε₁ often grazes zero, so the plasmon can be many eV wide, and another zero could have counted. Its energy hasn't been tested against measurement."], "structure": {"cell": {"a": 7.522, "c": 7.923}, "sites": [["Y", "4a", 0, 0, 0.25], ["Ni", "16l", 0.1387, 0.6387, 0.1661], ["Sn", "8h", 0.3401, 0.8401, 0]], "relaxed_in": "r²SCAN", "starting_structure": "a guess, made by putting other elements into another crystal's structure, and relaxing or resizing it with learned potentials"}, "values": {"unscreened_plasma_energy_of_free_electrons_eV": 3.71, "least_unscreened_plasma_energy_over_polarisations_eV": 3.25, "polarisation_of_plasmon_and_onset": "along c", "lowest_plasmon_eV": 13.97, "interband_onset_eV": null, "reflectance_percent": {"450 nm": 42, "550 nm": 46, "633 nm": 49, "650 nm": 51}, "permittivity_at_633_nm": {"ε1": -0.65, "ε2": 14}, "dip_in_reflectance": {"wavelength_nm": 460, "reflectance_percent": 42}, "interband_ε2": {"0.5 eV": 49, "0.75 eV": 34, "1 eV": 25, "1.25 eV": 23, "1.5 eV": 21, "2 eV": 14, "3 eV": 14, "5 eV": 8.2}, "plasmonic_quality_−ε1/ε2_at_633_nm": 0.05, "colour_CIELAB": {"L*": 74, "a*": 1, "b*": 3, "C*": 4}, "sunlight_absorbed_by_an_opaque_piece_percent": 46, "daylight_through_a_10_nm_film_percent": 32, "width_of_hyperbolic_range_eV": 0.0, "absorption_of_a_small_sphere_in_water_um2_per_um3": {"400 to 700 nm": 17, "700 to 1350 nm": 6.5}, "mean_interband_ε2_from_800_to_2500_nm": 28}, "ground_state": {"method": "r²SCAN", "program": "dft", "energy_above_hull_meV_per_atom": 5, "magnetic_order": "none"}, "notes_on_the_results": {"notes": ["The free electrons' plasma energy is 3.71 eV (3.3 across c and 4.5 along c). The plasmon is given for light polarised along c, where the crystal conducts best. That polarisation's ε₁ first rises through zero at 1.30 eV, but with an ε₂ of 17 that is too damped to count as a plasmon. The lowest zero that is sharp, or has little loss, is the plasmon at 13.97 eV.", "For light polarised along c, the ε₂ of the transitions between bands is already over 1 at 0.3 eV, the lowest energy that is looked at, so no onset is given. A clear window, in which it stays under 1 just above the plasmon, is looked for only where the plasmon lies under 5 eV.", "At 633 nm, by axis, ε is −1.1 + 15i across c and 0.23 + 12i along c. Depending on the polarisation, it reflects 51% across c and 45% along c, a contrast of 6 points.", "The absorption of a small sphere of it in water has no strong, clear peak between 0.5 and 5 eV, but rises to 59 μm² per μm³ by 5 eV. The sphere's plasmon needs ε₁ near −3.5 and a small ε₂.", "From 2.95 eV to 3.51 eV, ε₁ is negative for one polarisation and positive for another, and that is the widest of several such stretches. But to count as hyperbolic it has to be larger in size than ε₂ in both, and no such range is 0.05 eV wide. Within that stretch it comes nearest at 3.08 eV, where ε is 2.3 + 12i across c and −2.9 + 15i along c."]}, "run_times": {"this_property": ["r²SCAN single point with independent-particle optics (14 atoms, 256 k-points, 232 bands, k·p interpolation between the k-points): 3.0 min on 4 vCPUs (AMD EPYC)."]}}